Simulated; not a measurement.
{"formula": "Nb2MnPt3", "space_group": "Cmmm", "property": "magnetic ground state among collinear orders", "method": {"name": "r²SCAN", "program": "dft", "known_error": "On metals of V to Ni other than oxides and halides in our tests, it told rightly whether a magnet has a net moment or is an antiferromagnet in 82 of 96, made strong magnets' net moments 14% too large on average, and gave moments to 13 of 22 that have no magnetic order. Its competing phases and elements may have used any of our builds. Put on one zero, their energies agreed within 0.13 meV per atom in nine of ten, but about one magnetic run in fifty ended in another state."}, "notes": ["The moments are spins alone, and a site's is that within a sphere whose radius is about 0.4 of its atom's shortest bond.", "A label such as Pt1 counts that element's sites, in the structure's order.", "The values with spin–orbit coupling rest on a further run, with no atom moved and the spins started along c. All the others leave it out.", "Plain r²SCAN's moments in the antiferromagnetic metals that we tested were about right where the measured ones are large, but 1 to 2 μB too high where those are about 2 μB or less. Plain r²SCAN also gives moments, small or large, to many metals that have no magnetic order."], "caution": "Some of these results are doubtful; see the notes after them.", "values": {"magnetic_order": "antiferromagnetic", "kind_of_order_is_decided_in_this_method": true, "net_moment_μB_per_formula_unit": 0.0, "site_moments_μB": {"Nb": [0.46, -0.46], "Mn": [3.61, -3.61], "Pt1": [0.03, -0.03]}, "with_spin_orbit": {"sizes_of_spin_moments_μB": {"Nb": 0.45, "Mn": 3.62}}, "without_it_on_the_same_k_points": {"sizes_of_spin_moments_μB": {"Nb": 0.45, "Mn": 3.63}}, "list_of_orders": [{"order": "the ground state's order (spins opposed in none of the Mn–Mn pairs at 3.98 Å, none at 4.01 Å and all at 6.24 Å)", "energy_meV_per_magnetic_atom": -129}, {"order": "spins opposed in none of the Mn–Mn pairs at 3.98 Å, all at 4.01 Å and all at 6.24 Å", "energy_meV_per_magnetic_atom": -91}, {"order": "spins opposed in all of the Mn–Mn pairs at 3.98 Å, none at 4.01 Å and half at 6.24 Å", "energy_meV_per_magnetic_atom": -52}, {"order": "spins opposed in none of the Mn–Mn pairs at 3.98 Å, all at 4.01 Å and none at 6.24 Å", "energy_meV_per_magnetic_atom": -17.1}, {"order": "parallel spins", "energy_meV_per_magnetic_atom": 0}]}, "structure": {"cell": {"a": 3.956, "b": 11.855, "c": 4.007}, "sites": [["Nb", "4i", 0, 0.334, 0], ["Mn", "2a", 0, 0, 0], ["Pt", "2c", 0.5, 0, 0.5], ["Pt", "4j", 0, 0.1655, 0.5]], "relaxed_in": "r²SCAN", "starting_structure": "a calculated one from the Alexandria database"}, "ground_state": {"method": "r²SCAN", "program": "dft", "energy_above_hull_meV_per_atom": 106}, "notes_on_the_results": {"notes": ["By their coarse meshes of k-points, the list's energies can be several meV off.", "Spins are parallel out to 5.63 Å, and opposed in all of the Mn–Mn pairs at 6.25 Å and in all at 7.42 Å. The spins form alternating (010) layers, 5.9 Å apart.", "This is the lowest state found from six collinear starts. The list's distances and energies, per Mn, are from rougher runs with fewer k-points, on the structure relaxed from parallel spins. With the two compared states relaxed and with the full k-points, this state lies 147 meV per Mn below parallel spins. The list leaves out further states, from +84 up."]}}